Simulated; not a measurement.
{"property": "capture of carriers at a defect's level", "host": "Hf₀.₅Zr₀.₅O₂ in hafnia's polar orthorhombic form, with Hf and Zr in alternate (001) planes", "formula": "HfZrO4", "space_group": "Pc", "defect": "La on a site of Hf next to N on a site of O", "symbol": "La_Hf–N_O", "level": "(+1/0)", "lies_on": "site 4 of O's 4 kinds (2 Hf and 2 Zr at a mean 2.19 Å in the crystal)", "series": ["Capture at the levels of La_Hf–N_O in Hf₀.₅Zr₀.₅O₂ in hafnia's polar orthorhombic form, with Hf and Zr in alternate (001) planes", "Capture at the (+1/0) level of La_Hf in Hf₀.₅Zr₀.₅O₂ in hafnia's polar orthorhombic form, with Hf and Zr in alternate (001) planes, alone and with a neighbouring defect", "Capture at the (+1/0) level of N_O in Hf₀.₅Zr₀.₅O₂ in hafnia's polar orthorhombic form, with Hf and Zr in alternate (001) planes, alone and with a neighbouring defect"], "method": "Every value is calculated by DFT, and not measured, in our plane-wave PAW DFT code. Each is under its method's name: the screened hybrid HSE06; DD-r²SCAN, which is r²SCAN with a share of 1/ε∞ = 0.205 of unscreened exact exchange; the middle-range hybrid HISS; or plain r²SCAN, whose gap is too narrow. The cell has 144 sites, on r²SCAN's lattice, with one mean-value k-point and smooth cutoffs centred on 510 eV (HSE06 and HISS) and 540 eV (DD-r²SCAN and r²SCAN). Each charge's start came from a search of many sites, shapes and spins in r²SCAN and HSE06, on an earlier build. HSE06 relaxed those starts. To find two states that a downhill path joins, one charge's structure is then given the other charge and relaxed. Each method relaxed both states at those spins, and followed each along the line through the minima, with closed shells kept unpolarised. Lower electronic states were searched for at both minima's structures, and not at the other points. The points take a looser SCF tolerance than the default, which moved a test's energy by under 0.2 meV. Where the carrier leaves its orbital on the defect, the difference of the two curves is extended as a straight line. Levels have Kumagai and Oba's correction (Phys. Rev. B 89, 195205), and count from that method's own band edges. The ions beyond the cell are added, as a second vibration that a point charge displaces, to the relaxation energies, Huang–Rhys factors, light, barriers and cross-sections. Cross-sections follow Alkauskas, Yan and Van de Walle (Phys. Rev. B 90, 075202), on each method's anharmonic curves. All take HSE06's electron–phonon coupling with the bands within 26 meV of the edge, uncorrected for the cell's charge, and a point charge's Sommerfeld factor at HSE06's harmonic mean mass. That analysis is by our own code. There is no spin–orbit coupling, dispersion term, vibrational entropy or narrowing of the gap by vibrations.", "lab_check": {"result": "This kind missed most of the marks that were set before it was compared with measurements. Only its levels passed. The figures are HSE06's, mostly for Si, Ge and GaN, and no gate oxide or silicon nitride was checked.", "levels": "Passed in HSE06 and DD-r²SCAN, and missed in the other two. 55 of 57 were found, and missed by 0.13 eV on average (10% of the gap), and by up to 0.67. DD-r²SCAN's missed by 0.13, HISS's by 0.18 and r²SCAN's by 0.28. Differences within a host missed by 0.14 eV, which is 90% of their mean size, though those over 0.2 eV had the right sign in 93% of pairs. The only three in oxides (Ga₂O₃ and ZnO) were all about 0.4 eV too shallow (34 to 71% of their depth). HSE06's gaps of GaN and AlN are 8% too narrow, and the other hybrids' 5 to 16% too wide. Oxides' gaps may be further off.", "relaxation_energies": "Missed. 20 were too large by 0.17 eV on average (53% of the measured mean), as an offset and not a factor, and the other hybrids' were larger still. In GaN about 0.07 eV of that comes from how the measured ones are defined. Changes within a host were good to 28%, and those over 0.1 eV had the right sign in 96% of pairs. Ten phonon energies were 37% too low, largely as they leave out the ions beyond the cell.", "light": "Missed. All 16 energies were too low, by 0.45 eV on average (17%; DD-r²SCAN's missed by 12% and HISS's by 11%) and by up to 1.3 in ZnO, though changes over 0.2 eV within a host all had the right sign. Ten widths in GaN were within 11% on average, but their order was unreliable.", "cross_sections": "Missed badly. 30 of 44 got a value. The 16 that release under three times their relaxation energy were off by a median factor of 10, and by up to 10⁵. The other 14 were off by a median factor of about 6,000, and by up to 10¹⁰ or more, nearly all too low, as were all 7 at attractive centres.", "barriers": "Missed. The cross-sections' own had a value for only 11, which missed by 0.02 eV on average, or as much as their size. Of the 16 classical barriers on the curves, 8 were under 0.1 eV, and the rest were 0.12 to 2.3 eV. So a high barrier or a small cross-section here doesn't show that the real capture is slow."}, "known_error": "A random sample, of 69 levels of 25 defects, was repeated in HSE06 in a cell about twice as large, at one k-point. In gaps over 2 eV the levels moved by 0.3% of the gap on average, the relaxation energies by 1.5% of their mean and the barriers by 5% of theirs. In narrower gaps those were 1.3%, 7% and 27%, the last mostly in a few cases. Cross-sections typically moved under twofold, but at worst by over 10⁵ (in Ge). By the later, fuller set of those repeats, about one in nine distances between the minima, and one in seven Huang–Rhys factors, moved by 10% or more. Searching 26 crossings in all coordinates changed their barriers by about 20% of their mean, and lowered 5 by over 0.1 eV. In a small cell, VASP's HSE06 repeated 172 sums of the two relaxation energies to 0.3% of their mean in the wider gaps, and to 0.5% in the narrower. In one more it ended in another electronic state, and was 55% higher. A barrier that rests on an extended curve is rough. Searching 61 defects again, with three times the random moves, found a lower state at 7 of their 183 stable charges (4%).", "definitions": "Q is the mass-weighted distance along the straight line from the higher charge's minimum (x = 0) to the lower's (x = 1). A charge's relaxation energy is its energy at the other's structure above its own minimum. Its phonon energy is from the cell's curvature along Q about that minimum, and its Huang–Rhys factor counts the phonons in its relaxation. A barrier on the curves is the least classical energy at which the two states meet, with the carrier at its band's edge. Tunnelling or a crossing off the line can make a real activation energy far lower, and a repulsive centre's field adds to it. Marcus's is (released − λ)²/4λ, for the mean relaxation energy λ, where the two are within twofold. A capture is inverted if it releases more than the final charge's relaxation energy. Light's energies are vertical ones, between the level and that band's edge. They're given where they lie in the gap and both charges keep the carrier on the defect, and don't show that it glows. A width is at half height, for a Gaussian. It takes one vibration along the line for all those in the cell, and so is narrower than they would give wherever soft and stiff ones both take part. A cross-section is for direct capture by many phonons alone, into one final structure, and is the coefficient over √(3kT/m), with the density-of-states mass. It leaves out capture through excited or hydrogen-like states, other vibrations, Auger capture and light, so a real one can be far larger. The carrier is taken to be in its band, though many oxides trap holes by themselves. A host's atom between the sites, with an empty site beside it, has sometimes just swung aside by about 1 Å, with its bonds whole. A small v is a vacancy.", "notes_with_values_in_HSE06_unless_they_name_another_method": ["In this host HSE06 traps a hole with no defect, about 0.35 eV from its band's edge. So a defect binds one only by as much as its level is deeper than that.", "Some of these results are doubtful; see the notes after them."], "band_gap_eV": {"HSE06": 5.62, "DD-r²SCAN": 6.33, "HISS": 6.49, "r²SCAN": 4.47}, "level_above_valence_band_eV": {"HSE06": 1.93, "DD-r²SCAN": 2.32, "HISS": 2.53, "r²SCAN": 1.13}, "distance_between_the_minima_u½Å": {"HSE06": 4.2, "DD-r²SCAN": 4.28, "HISS": 4.33, "r²SCAN": 4.03}, "longest_move_of_an_atom_Å": {"HSE06": 0.43, "DD-r²SCAN": 0.44, "HISS": 0.45, "r²SCAN": 0.4}, "part_of_each_relaxation_energy_from_ions_beyond_the_cell_eV": 0.29, "states": [{"charge": 1, "net_spin_μB": 1, "structure_in_HSE06": "One La lies on a 7-fold site of Hf, with 7 O at 2.27 to 2.76 Å and 1 N at 2.65 Å. One N lies between the sites, with 1 O at 1.35 Å, 1 Hf at 2.15 Å, 1 Zr at 2.15 Å and 1 La at 2.65 Å. A 4-fold site of O is empty, 1.91 Å from the La and 1.04 Å from the N. Those two atoms are 2.65 Å apart. Of the host's other atoms, these have drawn together: Zr–O from 3.23 to 2.39 Å.", "relaxation_energy_eV": {"HSE06": 1.49, "DD-r²SCAN": 1.56, "HISS": 1.67, "r²SCAN": 1.25}, "phonon_energy_meV": {"HSE06": 25, "DD-r²SCAN": 25, "HISS": 26, "r²SCAN": 25}, "Huang_Rhys_factor": {"HSE06": 51.0, "DD-r²SCAN": 53.0, "HISS": 57.0, "r²SCAN": 42.0}}, {"charge": 0, "net_spin_μB": 0, "structure_in_HSE06": "One La lies on a 7-fold site of Hf, with 7 O at 2.27 to 2.79 Å and 1 N at 2.50 Å. One N lies 0.69 Å from a 4-fold site of O, with 1 O at 1.49 Å, 2 Zr at 2.13 to 2.39 Å, 1 Hf at 2.14 Å and 1 La at 2.50 Å. Those two atoms are 2.50 Å apart.", "relaxation_energy_eV": {"HSE06": 1.59, "DD-r²SCAN": 1.64, "HISS": 1.73, "r²SCAN": 1.46}, "phonon_energy_meV": {"HSE06": 28, "DD-r²SCAN": 28, "HISS": 29, "r²SCAN": 28}, "Huang_Rhys_factor": {"HSE06": 50.0, "DD-r²SCAN": 51.0, "HISS": 53.0, "r²SCAN": 46.0}}], "electron_capture": {"reaction": "La_Hf–N_O(+1) + e⁻ → La_Hf–N_O(0)", "centre": "attractive", "energy_released_eV": {"HSE06": 3.69, "DD-r²SCAN": 4.01, "HISS": 3.96, "r²SCAN": 3.33}, "Marcus's_barrier_eV": {"HSE06": 0.75, "DD-r²SCAN": 0.91, "HISS": 0.75, "r²SCAN": 0.72}, "emitted_light_eV": {"HSE06": 2.1, "DD-r²SCAN": 2.37, "HISS": 2.23, "r²SCAN": 1.87}, "its_width_at_0_K_eV": {"HSE06": 0.53, "DD-r²SCAN": 0.54, "HISS": 0.55, "r²SCAN": 0.52}, "absorbed_light_that_frees_the_carrier_eV": {"HSE06": 5.18, "DD-r²SCAN": 5.57, "HISS": 5.63}, "doubts_on_the_cross_section": "With the coupling at La_Hf–N_O(+1) instead, HSE06 gives 1.6e-23 cm². An attractive centre often captures much faster through its hydrogen-like states.", "direct_multiphonon_cross_section_at_300_K_cm²": {"HSE06": 2.2e-22, "DD-r²SCAN": 1.9e-24, "HISS": 5.2e-23, "r²SCAN": 6.9e-21}, "its_range_among_the_hybrids_in_decades": 2.1, "in_HSE06": {"coupling_eV_per_u½Å": 0.03, "coupling_taken_at": "La_Hf–N_O(0)", "Sommerfeld_factor_at_300_K": 9.2, "coefficient_at_300_K_cm³_per_s": 1.9e-15, "cross_section_cm²": {"150 K": 7.6e-24, "450 K": 5.2e-21}, "its_activation_energy_near_300_K_eV": 0.18}}, "hole_capture": {"reaction": "La_Hf–N_O(0) + h⁺ → La_Hf–N_O(+1)", "centre": "neutral", "energy_released_eV": {"HSE06": 1.93, "DD-r²SCAN": 2.32, "HISS": 2.53, "r²SCAN": 1.13}, "barrier_on_the_curves_eV": {"HSE06": 0.05, "r²SCAN": 0.0}, "Marcus's_barrier_eV": {"HSE06": 0.02, "DD-r²SCAN": 0.08, "HISS": 0.1, "r²SCAN": 0.01}, "emitted_light_eV": {"HSE06": 0.43, "DD-r²SCAN": 0.76, "HISS": 0.86}, "its_width_at_0_K_eV": {"DD-r²SCAN": 0.52, "HISS": 0.54}, "absorbed_light_that_frees_the_carrier_eV": {"HSE06": 3.52, "DD-r²SCAN": 3.96, "HISS": 4.26, "r²SCAN": 2.6}, "doubts_on_the_cross_section": "With the coupling at La_Hf–N_O(0) instead, HSE06 gives 3.1e-16 cm².", "direct_multiphonon_cross_section_at_300_K_cm²": {"HSE06": 3e-17, "DD-r²SCAN": 2.8e-18, "HISS": 1.7e-18, "r²SCAN": 9.2e-17}, "its_range_among_the_hybrids_in_decades": 1.2, "in_HSE06": {"coupling_eV_per_u½Å": 0.0013, "coupling_taken_at": "La_Hf–N_O(+1)", "Sommerfeld_factor_at_300_K": 1.0, "coefficient_at_300_K_cm³_per_s": 2.2e-10, "cross_section_cm²": {"150 K": 3.1e-17, "450 K": 3e-17}, "its_activation_energy_near_300_K_eV": 0.0}}, "agreement_between_methods": {"the_level_lies": {"in the gap's lower half": "HSE06, DD-r²SCAN, HISS and r²SCAN"}, "the_lower_barrier_on_the_curves_is": {"the hole's": "HSE06, DD-r²SCAN, HISS and r²SCAN"}, "the_electron's_capture_is": {"inverted": "HSE06, DD-r²SCAN, HISS and r²SCAN"}, "the_hole's_capture_is": {"inverted": "HSE06, DD-r²SCAN and HISS", "not inverted": "r²SCAN"}, "range_of_λ_among_the_hybrids_as_percent_of_its_mean": 10}, "atoms_in_HSE06": {"orbital_that_takes_the_carrier": "By Löwdin's projections at x = 0.5 and one k-point, which can make like atoms differ, it has 52% on N1 (mostly p) and 20% on O1 (mostly p), and 1% on the half of the atoms that is furthest from the defect.", "bonds_and_near_distances_that_change_most_Å_from_+1_to_0": ["Zr2–N1 2.959 → 2.392", "Zr1–O11 2.387 → 2.729", "Zr1–O1 2.374 → 2.223", "O1–N1 1.346 → 1.493", "La1–N1 2.646 → 2.500", "O10–Zr3 2.383 → 2.244"], "columns": "atom | place at x = 0, in Å from the defect's middle | move to x = 1, in Å | moments at x = 0 and 1, in μB | Bader charges likewise", "nearest_atoms": ["La1 | 0.82 0.99 -0.76 | -0.01 0.00 -0.02 | 0.02 0.00 | 2.21 2.19", "O1 | -1.03 -2.13 0.87 | -0.09 0.19 0.09 | 0.23 0.00 | -0.86 -0.99", "Zr1 | 1.00 -1.56 1.96 | -0.12 0.10 -0.15 | 0.01 0.00 | 2.67 2.67", "Hf1 | -1.85 -1.39 -1.11 | 0.06 0.02 0.03 | 0.02 0.00 | 2.71 2.71", "O2 | 0.00 2.83 -1.80 | 0.01 0.02 0.01 | 0.00 0.00 | -1.35 -1.35", "O3 | 1.60 2.04 1.19 | -0.01 -0.01 0.01 | 0.00 0.00 | -1.34 -1.35", "O4 | 2.73 2.09 -1.73 | 0.02 0.00 -0.01 | 0.00 0.00 | -1.36 -1.36", "O5 | 2.09 -0.47 -2.22 | 0.02 0.00 -0.01 | 0.00 0.00 | -1.39 -1.39", "Zr2 | -2.07 1.08 1.73 | 0.05 -0.14 -0.10 | 0.02 0.00 | 2.72 2.71", "O6 | 2.37 -0.41 0.51 | -0.01 0.00 -0.02 | 0.01 0.00 | -1.37 -1.38", "O7 | -0.76 -0.10 -2.26 | 0.02 0.01 -0.03 | 0.00 0.00 | -1.37 -1.37", "O8 | -0.56 -0.01 2.80 | -0.01 0.06 0.16 | 0.04 0.00 | -1.39 -1.38", "O9 | -0.99 2.47 0.70 | -0.01 0.02 0.02 | 0.00 0.00 | -1.40 -1.40", "O10 | -2.94 -0.28 0.31 | -0.17 -0.07 -0.03 | 0.01 0.00 | -1.39 -1.38", "Zr3 | -4.61 -1.36 1.63 | -0.03 0.02 -0.03 | 0.00 0.00 | 2.75 2.74", "O11 | 2.56 -2.87 3.22 | 0.07 -0.08 0.08 | 0.00 0.00 | -1.41 -1.40"]}, "curves_in_HSE06": {"columns": "x | Q in u½Å | the cell's energy in eV above its own minimum, of La_Hf–N_O(+1) | of La_Hf–N_O(0). Brackets mark a point that the curve leaves out, as one charge's electrons are changing their state there or before it, and a dash one that wasn't obtained.", "points": ["-1.23 | -5.17 | 2.630 | 6.315", "-0.94 | -3.94 | 1.426 | 4.702", "-0.64 | -2.69 | 0.624 | 3.361", "-0.33 | -1.40 | 0.158 | 2.241", "0.00 | 0.00 | 0.000 | 1.302", "0.25 | 1.05 | 0.081 | 0.762", "0.50 | 2.10 | 0.314 | 0.357", "0.75 | 3.15 | 0.690 | 0.096", "1.00 | 4.20 | 1.206 | 0.000", "1.31 | 5.50 | 2.025 | 0.179", "1.55 | 6.52 | (2.647) | 0.642", "1.78 | 7.49 | – | 1.448", "2.00 | 8.40 | – | 2.655"]}, "host_crystal": {"primitive_cell_Å": ["0.0000 5.0511 0.0000", "-0.0077 0.0000 5.0781", "5.2654 0.0000 -0.0080"], "supercell_matrix": [[-2, 1, -1], [1, -2, -1], [-1, -2, 1]], "nearest_image_Å": 12.5, "means_over_directions_in_r²SCAN": {"optical_permittivity": 4.88, "static_permittivity": 23.6, "mean_longitudinal_optical_phonon_meV": 83}, "masses_of_one_band_and_valley_in_HSE06": {"electron": {"density_of_states": 1.8, "harmonic_mean": 1.8}, "hole": {"density_of_states": 2.5, "harmonic_mean": 1.7}}}, "notes_on_the_results": {"notes_with_values_in_HSE06_unless_they_name_another_method": ["In La_Hf–N_O(+1), N has left its site.", "La_Hf–N_O(+1) is never the lowest charge (a negative U), by at least 0.03 eV: +2 and 0 are equal at 1.95 eV from the valence band's edge."]}, "run_times": ["HSE06 relaxation and search for lower electronic states in our DFT code, 3 runs (144 atoms): 28 to 47 s each on one H100.", "HSE06 in our DFT code: both charges' relaxations, the points of both curves, and the searches for lower electronic states (144 atoms): 212 s on one H100.", "HSE06 relaxation of the perfect supercell, and band edges in the primitive cell, in our DFT code (144 atoms): 24 s on one H200.", "HSE06 electron–phonon couplings with the band edges in our DFT code (144 atoms): 134 s on one H100.", "DD-r²SCAN in our DFT code: both charges' relaxations, the points of both curves, and the searches for lower electronic states (144 atoms): 267 s on one H100.", "DD-r²SCAN relaxation of the perfect supercell, and band edges in the primitive cell, in our DFT code (144 atoms): 24 s on one H200.", "HISS in our DFT code: both charges' relaxations, the points of both curves, and the searches for lower electronic states (144 atoms): 347 s on one H100.", "HISS relaxation of the perfect supercell, and band edges in the primitive cell, in our DFT code (144 atoms): 34 s on one H200.", "r²SCAN in our DFT code: both charges' relaxations, the points of both curves, and the searches for lower electronic states (144 atoms): 970 s on 32 vCPUs (AMD EPYC 9755).", "r²SCAN relaxation of the perfect supercell, and band edges in the primitive cell, in our DFT code (144 atoms): 17 s on 32 vCPUs (AMD EPYC)."]}